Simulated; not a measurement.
{"formula": "CaGa2Al2", "space_group": "P4/nmm", "property": "plasma frequency and Fermi velocity", "method": {"name": "r²SCAN", "program": "The DFT code and BoltzTraP2 26.3.1", "known_error": "In our tests on 28 metals, its plasma frequencies missed the measured ones by 13% in the median and were mostly too high, most of all in the magnets Fe and FeSn, at 1.7 and 2.6 times the measured."}, "caution": "Some of these results are doubtful; see the notes after them.", "values": {"plasma_frequency_eV": null, "rms_fermi_velocity_1e5_m_per_s": null, "resistivity_times_mean_free_path_1e-16_ohm_m2": null}, "structure": {"origin_choice": 2, "cell": {"a": 4.312, "c": 10.797}, "sites": [["Ca", "2c", 0.25, 0.25, 0.2449], ["Ga", "2a", 0.75, 0.25, 0], ["Ga", "2c", 0.25, 0.25, 0.6373], ["Al", "2b", 0.75, 0.25, 0.5], ["Al", "2c", 0.25, 0.25, 0.8672]], "relaxed_in": "r²SCAN", "starting_structure": "a calculated one from the Alexandria database"}, "ground_state": {"method": "r²SCAN", "program": "dft", "energy_above_hull_meV_per_atom": 41, "magnetic_order": "none"}, "notes_on_the_results": {"notes": ["The sums over the Fermi surface are at 300 K, without spin–orbit coupling. The plasma frequency is Drude's, unscreened. All electrons are taken to have one mean free path λ, which isn't calculated. Correlations that make electrons heavier are left out. The figures below failed a check, so they are only a guide, and aren't given as values.", "The plasma frequency is 5.11 eV in the ab plane and 1.86 along c, with a root mean square of 4.31. The root-mean-square velocity is 8.17 × 10⁵ m/s. On their own k-mesh, these sums have 0.21 states per eV and atom at the Fermi level.", "The resistivity times λ is 17.8 × 10⁻¹⁶ Ω m² in the ab plane and 86.3 along c, with a harmonic mean of 24.3.", "These figures aren't quite converged: between the two densest k-meshes that were used, the lowest, the middle and the highest plasma frequency differ by 0.02, 0.18 and 0.18 eV, and their root mean square by 3%.", "These figures fail our check of the slopes at some points, where the interpolated ones are about 6% too shallow.", "The remaining notes are on the crystal's structure and ground state.", "The crystal lies 41 meV per atom above another structure of this formula, a measured one (COD 8104451) in space group I4/mmm."]}, "run_times": {"this_property": ["r²SCAN single point with band energies (10 atoms, 256 k-points, bands at 50 k-points): 13 s on 4 vCPUs (Intel Xeon).", "r²SCAN single point with band energies, 17 runs (10 atoms, 256 k-points): from 6 s (bands at 105 k-points) to 30 s (bands at 2,367 k-points) on 16 vCPUs, summing to 4.4 min.", "BoltzTraP2, band interpolation and Boltzmann transport, 5 runs (10 atoms, 4 bands): from 5 s (50 irreducible k-points) to 23 s (1,650 irreducible k-points) on 4 vCPUs (Intel Xeon), summing to 49 s.", "BoltzTraP2, band interpolation and Boltzmann transport, 2 runs (10 atoms, 4 bands): 83 s (4,356 irreducible k-points) and 13 min (11,836 irreducible k-points) on 32 vCPUs (Intel Xeon).", "Together these used 9.2 vCPU-hours."]}}